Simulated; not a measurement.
{"formula": "Ba3(VO)2(PO4)4", "space_group": "P-1", "property": "point defect", "of": {"defect": "K on Ba's site", "site": ["Ba", "2i", 0.421, 0.7863, 0.412]}, "method": {"name": "DD-RSH-CAM supercell at one k-point, with the atoms held where r²SCAN left them after a search in PBEsol, and corrected for its size", "program": "VASP 6.6.1, with our DFT code for the band gap and the permittivities, and pydefect 0.10.1 for the correction", "known_error": "Four deep acceptors' levels were 0.4 to 1.2 eV deeper than measured."}, "notes": ["Charges from +1 to −1 were calculated, in a supercell of 81 atoms whose images lie 10.8 Å apart. There, at one mean-value k-point, away from Γ, VASP relaxed nine defect structures with PBEsol, and then, with r²SCAN, the best at each charge that the defect held. A relaxation stops, often at its first step in the second functional, once it is predicted to gain under 4 meV more in the first or 8 meV in the second, and that gain is counted. One that runs out of steps may have up to 50 meV left. The size correction (after Kumagai and Oba) uses a static permittivity of 8.5 to 15.4 by axis. Of two sites it is on the one that is lowest at a charge of −1, by 0.15 eV in PBEsol. Its other charges were started only there, and on another site its levels may differ.", "Only the nearest neighbours are listed, so longer bonds may be left out.", "The remaining notes are on the crystal's structure and ground state.", "The gap in r²SCAN is typically 20 to 30% too narrow, by our tests."], "caution": "Some of these results are doubtful; see the notes after them.", "structure": {"cell": {"a": 4.747, "b": 8.826, "c": 9.494, "alpha": 89.07, "beta": 77.82, "gamma": 79.05}, "sites": [["Ba", "1a", 0, 0, 0], ["Ba", "2i", 0.421, 0.7863, 0.412], ["V", "2i", 0.2522, 0.5998, 0.7682], ["P", "2i", 0.1906, 0.6288, 0.1348], ["P", "2i", 0.2879, 0.1492, 0.2873], ["O", "2i", -0.0031, 0.7548, 0.2378], ["O", "2i", 0.0055, 0.2041, 0.2263], ["O", "2i", 0.0543, 0.4826, 0.1317], ["O", "2i", 0.2042, 0.1006, 0.4431], ["O", "2i", 0.2399, 0.5433, 0.6098], ["O", "2i", 0.2689, 0.6865, 0.9831], ["O", "2i", 0.4417, 0.2886, 0.2932], ["O", "2i", 0.4748, 0.575, 0.1959], ["O", "2i", 0.4717, 0.0162, 0.1895]], "relaxed_in": "r²SCAN", "starting_structure": "a guess, made by putting other elements into another crystal's structure, and relaxing or resizing it with learned potentials"}, "values": {"host_band_gap_eV": 5.31, "stable_charges": [0, -1], "further_charges_may_be_stable": true, "transition_levels": [{"charges": "0/-1", "above_valence_band_eV": 1.99, "below_conduction_band_eV": 3.32}]}, "ground_state": {"method": "r²SCAN", "program": "our DFT code", "energy_above_hull_meV_per_atom": 0, "magnetic_order": "none"}, "notes_on_the_results": {"notes": ["VASP then ran DD-RSH-CAM on two of the defect's structures and on the perfect cell, with the atoms held. Those are the states that were stable in r²SCAN or might become so, and the hybrid hasn't tested any other charge. The valence-band top is the perfect cell's highest level, moved by r²SCAN's step from its k-point to the true top, and the gap of 5.3 eV is DD-RSH-CAM's by our DFT code. DD-RSH-CAM's share of exact exchange falls from 100% at short range to 29% at long range, which is the inverse of the crystal's electronic permittivity, and is half way between at 0.4 Å. Where a band edge is made of d levels whose shell isn't full, DD-RSH-CAM's gap can be far too wide: by 1 to 3 eV in the monoxides from MnO to NiO (Liu et al., 2020, J. Phys.: Condens. Matter 32, 015502). In our tests it is 0.7 eV too wide in TiO₂, whose shell is empty, and in LiCoO₂, whose cobalt has no moment, it is 6.5 eV where HSE06 gives 4.2.", "As the Fermi level rises through the gap, the defect's charge goes from 0 to −1. (0/−1) lies 1.99 eV above the valence-band top and 3.32 eV below the conduction-band bottom. No positive state was found to be stable in the gap (but no starting structure put a second hole into the first one's distortion).", "Counting from the valence-band top, the study from r²SCAN's energies, in HSE06's gap of 3.2 eV, has (0/−1) at 1.18 eV. That puts (0/−1) 2.04 eV below HSE06's conduction-band bottom. That study's energy at a charge of 0 isn't plain r²SCAN's, whose self-interaction tends to spread a carrier. The trapped hole's energy is taken from its orbital, as calculated in the same structure without that carrier.", "At a charge of −1, it has 10 O at 2.71 to 3.16 Å, where Ba had 10 O at 2.73 to 3.04 Å. At a charge of 0, with one unpaired electron and 85% of the atoms' spin on two O, it has 10 O at 2.71 to 3.23 Å, where Ba had 10 O at 2.73 to 3.04 Å.", "At a charge of 0, DD-RSH-CAM leaves a force of 2.4 eV/Å, net of any in the perfect cell, on an atom, so that state might gain up to some tenths of an eV by relaxing. With self-interaction taken out, the study in r²SCAN traps a hole 1.18 eV from the valence-band top, at a charge of 0. Methods can differ by half an eV or more on such a carrier, even on one structure."]}, "run_times": {"this_property": ["Our DFT code, r²SCAN DFPT permittivity and Born charges with their ground state (27 atoms, 48 k-points, further k-points of its own for the field's response): 79 s on 16 vCPUs (Intel Xeon).", "Our DFT code, RPA@r²SCAN dielectric matrix at one q-point with its ground state (27 atoms, 2 k-points, 1,592 empty bands, 150 eV screening cutoff): 96 s on 16 vCPUs (Intel Xeon).", "Our DFT code, DD-RSH-CAM single point (27 atoms, 36 k-points): 3.8 min on 32 vCPUs (Intel Xeon).", "Our DFT code, DD-RSH-CAM's screened stand-in single point with band energies (27 atoms, 36 k-points, bands at 3 k-points): 4.6 min on 32 vCPUs (Intel Xeon).", "Our DFT code, r²SCAN single point (27 atoms, 36 k-points): 8 s on 16 vCPUs (Intel Xeon).", "Our DFT code, HSE06 single point with band energies (27 atoms, 36 k-points, bands at 3 k-points): 7.8 min on 32 vCPUs (Intel Xeon).", "Our DFT code, r²SCAN single point with band energies (27 atoms, 63 k-points, bands at 4 k-points): 11 s on 16 vCPUs (Intel Xeon).", "Our DFT code, r²SCAN DFPT Γ-point phonons, permittivity and Born charges with their ground state (27 atoms, 48 k-points, further k-points of its own for the field's response): 2.3 min on 16 vCPUs (Intel Xeon).", "pydefect, finite-size charge corrections, 18 runs: 1 to 4 s each on 4 vCPUs, summing to 40 s.", "Its runs, timed or not, include those on the perfect crystal, and the semilocal search for the defect's structures."]}}